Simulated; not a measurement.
{"material": "A free film of polar orthorhombic (Pca2₁) HfO2 with (001) faces, 6 layers of cations thick, at -1.5% biaxial strain, bare", "series": ["A free film of polar orthorhombic (Pca2₁) HfO2 with (001) faces, 6 layers of cations thick, bare. What changes is the strain.", "A free film of HfO2 with faces that come from the fluorite cube's {100}, 6 layers of cations thick, at -1.5% biaxial strain, bare. What changes is the phase and its face.", "A free film of a compound in the phase polar orthorhombic (Pca2₁) with (001) faces, 6 layers of cations thick, at -1.5% biaxial strain, bare. What changes is the compound.", "A free film of polar orthorhombic (Pca2₁) HfO2 with (001) faces, 6 layers of cations thick, at -1.5% biaxial strain. What changes is what cancels the polarisation's bound charge."], "method": "Plane-wave PAW DFT in VASP 6.6.1, with static nuclei and a 600 eV cutoff, on a neutral periodic film of Hf12O24 with 14 Å of vacuum and a dipole correction. It was cut from the crystal's r²SCAN+rVV10 structure (indexed on a cell of 5.225, 5.015 and 5.038 Å at 90.0°, 90.0° and 90.0°), with a face of 4.939 × 5.146 Å at 90.0°. Energies are on a 2×2 k-mesh that is shifted off Γ. Levels are on a 2×2 one with Γ, which can miss a band's edge, and so are HSE06's energies, as differences from r²SCAN+rVV10's. One-shot HSE06 is HSE06's energy and levels on r²SCAN+rVV10's orbitals, without self-consistency. There is no vibrational energy, substrate or electrode. The learned potential PET-MAD, with an electrostatic term of ours, relaxed 300 arrangements of a face on 1 cut between the layers of cations, with the inside held, and then 45 whole films. It also relaxed 9 starts made from the forms that like films take at another thickness or strain, in a smaller cell or in a like compound. With steps from PET-MAD, r²SCAN+rVV10 relaxed 5 structures, and this is the lowest. The others ended +0.50, +1.51, +1.93 and +1.93 eV from it. One that only DFT keeps may have little or no barrier against leaving its phase. No larger cell was searched, and no other phase unless this film or a like one fell into it. Every atom was free, with no symmetry. The other functionals' values are single points on that structure and on its crystal's. By our own marks, a film keeps its phase if at most a twentieth of its middle layers' bonds break, as few are new, and as vectors they lie within 0.35 Å of the crystal's on average. A bond that moves by over 1.2 Å counts as broken.", "known_errors": ["r²SCAN+rVV10's bare surface energies, as means over Wulff shapes, against 17 measured on oxides, nearly all by calorimetry on powders: 28% off on average (our mark is 25%), and 7 are too large in size; the changes between them are 79% off (mark 50%), and 37 of 49 go the right way. This missed our marks. The measurements disagree too: monoclinic ZrO2 has 3.45 J/m² by its heat of solution (Radha et al., 2009), and 1.93 by that of adsorbing water (Drazin and Castro, 2015).", "r²SCAN+rVV10's shifts of the outer atoms, against 18 from diffraction on TiO2, Al2O3, MgO and ZnO: 64% off on average (our mark is 40%), and 12 are too large in size; 16 of 18 have the right sign. This missed our marks.", "The crystals' ionisation energies in HSE06, one-shot or self-consistent, against 9 from photoemission on oxides and GaN: 7% off on average (our mark is 10%), and 3 are too large in size; the changes between them are 71% off (mark 50%), and 24 of 27 go the right way. This missed our marks.", "A search with twice the effort, from another seed, found a lower form, by over 0.02 J/m², in 0 of 40 bare films that keep their phase. The largest gain was 0.00 J/m², or 0% of their mean surface energy.", "The records give the forms so found, but a film with no such start may have missed as much.", "In PBEsol, Quantum ESPRESSO's energies for each area differ from VASP's by 1.1% on average, in 82 of our bare films.", "On average over the 348 of our bare HfO2 films that had both, one-shot HSE06 differs from self-consistent HSE06 by 0.3% in the energy for each area, +0.05 eV (+0.6%) in the ionisation energy and +0.13 eV (+2.5%) in the gap.", "Another code, our DFT code, with its own PAW files, puts the polar, antipolar and tetragonal crystals' r²SCAN+rVV10 energies over the monoclinic's within 2.1 meV per cation of VASP's, and within 3.5%."], "doubts": ["Some of these results are doubtful; see the notes after them."], "thickness_at_the_crystal's_density_nm": 1.53, "r²SCAN+rVV10_phase": "Of the 42 bonds that its middle has as cut, it has broken 8, and it has made 4 new. As vectors they lie 0.74 Å from the crystal's. The coordination there is 6.5. So it has left its phase, as it was cut. Of the compound's crystals that we calculated, each turned and strained to fit, the nearest to its middle is monoclinic (P2₁/c), with the atoms a root-mean-square 0.23 Å off, and the next is non-polar orthorhombic (Pbcn), at 0.31 Å. That is no close fit.", "energies": {"about": "The film's energy over that of its crystal under the same strain, for the area of its two faces, so it's their mean.", "excess_energy_J_per_m2": {"r²SCAN+rVV10": 1.872, "r²SCAN": 1.533, "PBEsol": 1.495, "LDA": 1.858, "one-shot HSE06": 1.345, "HSE06": 1.337, "spread_as_percent_of_the_main_value": 29}, "the_compound's_usual_phase": "monoclinic (P2₁/c)", "the_film's_energy_over_that_phase's_crystal_meV_per_cation": {"r²SCAN+rVV10": 564.3, "r²SCAN": 498.6, "PBEsol": 479.3, "LDA": 541.1, "one-shot HSE06": 453.7, "HSE06": 452.2}, "its_own_crystal's_part_of_that_meV_per_cation": {"r²SCAN+rVV10": 69.4, "r²SCAN": 93.3, "PBEsol": 84.0, "LDA": 49.7, "one-shot HSE06": 98.1, "HSE06": 98.6}}, "r²SCAN+rVV10_stress": {"about": "The film's stress beyond its crystal's, as the mean of its two faces. It's positive where a face would shrink, and x is along the cell's first axis.", "excess_stress_N_per_m": {"xx": 1.49, "yy": 8.37, "xy": 5.68}, "the_crystal's_own_GPa": {"xx": -7.86, "yy": -8.32, "xy": -0.03}}, "r²SCAN+rVV10_polarisation": {"the_crystal's_bound_charge_by_formal_charges": "0.93 e on each face of the cell (59 μC/cm²), positive on the bottom"}, "levels_eV": {"the_top's_vacuum_over_the_bottom's": {"r²SCAN+rVV10": 0.0, "r²SCAN": 0.0, "PBEsol": 0.0, "LDA": 0.0, "HSE06": 0.0}, "about_the_edges": "Against the vacuum beside each face. The film's own edges are its last filled and first empty levels, wherever in the film they lie.", "the_film's_own_edges": {"r²SCAN+rVV10": {"top": {"ionisation_energy": 7.58, "electron_affinity": 3.36}, "bottom": {"ionisation_energy": 7.58, "electron_affinity": 3.36}, "gap": 4.22}, "one-shot HSE06": {"top": {"ionisation_energy": 8.36, "electron_affinity": 2.91}, "bottom": {"ionisation_energy": 8.36, "electron_affinity": 2.91}, "gap": 5.44}, "HSE06": {"top": {"ionisation_energy": 8.31, "electron_affinity": 2.99}, "bottom": {"ionisation_energy": 8.31, "electron_affinity": 2.98}, "gap": 5.32}}}, "r²SCAN+rVV10_structure": {"about": "Coordinations are Hoppe's effective ones, with their weighted bond lengths. An anion's charge is Bader's, with its hydrogens'. A face's anions are those down to 1.2 Å under its outer layer of cations.", "space_group_within_0.05_A": "P-1", "its_cut_leaves_two_like_faces": false, "the_crystal": {"coordination": 6.8, "bond_A": 2.118, "bader_charge_e": 2.66, "anions": ["4 O on 3 cations at 2.09 Å, -1.32 e", "4 O on 4 cations at 2.16 Å, -1.33 e"]}, "layers_of_cations_from_the_top": {"coordination": [4.8, 6.2, 6.5, 6.5, 6.2, 4.8], "bond_A": [2.042, 2.099, 2.106, 2.106, 2.099, 2.042], "bader_charge_e": [2.58, 2.65, 2.65, 2.65, 2.65, 2.58]}, "spacings_between_them_A": [2.676, 2.669, 2.663, 2.669, 2.676], "their_changes_from_the_crystal's_percent": [5.2, 4.9, 4.6, 4.9, 5.2], "each_face's_anions_and_any_foreign_ones_inside": {"top": ["2 O on 2 cations at 2.01 Å, -1.27 e", "1 O on 3 cations at 2.05 Å, -1.28 e", "1 O on 4 cations at 2.22 Å, -1.35 e"], "bottom": ["2 O on 2 cations at 2.01 Å, -1.27 e", "1 O on 3 cations at 2.05 Å, -1.28 e", "1 O on 4 cations at 2.22 Å, -1.35 e"]}, "cell_A": [[4.939, 0.0, 0.0], [0.0, 5.146, 0.0], [0.0, 0.0, 29.4]], "fractional_positions": {"O": "0.9841 0.0436 0.7615; 0.4795 0.5794 0.7545; 0.9858 0.5324 0.7021; 0.5190 0.1215 0.6919; 0.0193 0.0564 0.6725; 0.5526 0.6520 0.6613; 0.0516 0.5957 0.6120; 0.5113 0.2050 0.5977; 0.0102 0.1252 0.5838; 0.4731 0.7335 0.5693; 0.9724 0.6790 0.5216; 0.5120 0.2899 0.5063; 0.0137 0.2082 0.4938; 0.5531 0.8190 0.4784; 0.0524 0.7647 0.4307; 0.5154 0.3729 0.4162; 0.0144 0.2930 0.4023; 0.4739 0.9024 0.3880; 0.9729 0.8461 0.3387; 0.5061 0.4417 0.3275; 0.0064 0.3766 0.3081; 0.5398 0.9657 0.2979; 0.0463 0.9187 0.2455; 0.5415 0.4546 0.2385", "Hf": "0.2333 0.2917 0.7313; 0.7389 0.8168 0.7228; 0.7985 0.3478 0.6427; 0.3006 0.8968 0.6295; 0.2236 0.4278 0.5523; 0.7242 0.9841 0.5382; 0.8014 0.5140 0.4618; 0.3020 0.0703 0.4477; 0.2249 0.6013 0.3706; 0.7271 0.1503 0.3573; 0.7868 0.6814 0.2772; 0.2923 0.2066 0.2687"}}, "notes_on_the_results": {"doubts": ["This film has left the phase that it was cut from, so its values are those of what it became, and its energy for each area isn't that phase's surface energy. "]}, "run_times": ["a crystal's r²SCAN+rVV10 relaxation in VASP, with steps from PET-MAD, 7 runs (12 atoms): 264 to 519 s each on 8 vCPUs (AMD EPYC).", "a search of the faces with the learned potential PET-MAD, 2 runs (36 atoms): 349 to 671 s each on 16 vCPUs (AMD EPYC).", "a film's r²SCAN+rVV10 relaxation in VASP, with steps from PET-MAD, 11 runs (36 atoms): 528 to 3,325 s each on 16 vCPUs (AMD EPYC, Intel Xeon).", "relaxations with the learned potential PET-MAD (36 atoms): 75 s on 8 vCPUs (AMD EPYC).", "a film's relaxation in VASP, with steps from PET-MAD, with no result: 3,603 s on 16 vCPUs (Intel Xeon).", "a film's single points in VASP, in r²SCAN+rVV10, r²SCAN, PBEsol and the LDA, with Bader's charges by critic2 (36 atoms): 479 s on 16 vCPUs (AMD EPYC).", "a film's one-shot HSE06 single point in VASP, after one in r²SCAN+rVV10 (36 atoms): 312 s on 16 vCPUs (AMD EPYC).", "a film's HSE06 single point in VASP, after one in r²SCAN+rVV10 (36 atoms): 1,643 s on 32 vCPUs (Intel Xeon).", "a crystal's single points in VASP, in r²SCAN+rVV10, r²SCAN, PBEsol and the LDA, with Bader's charges by critic2, 3 runs (12 atoms): 144 to 257 s each on 8 vCPUs (AMD EPYC).", "a crystal's one-shot HSE06 single point in VASP, after one in r²SCAN+rVV10, 4 runs (12 atoms): 81 to 135 s each on 8 vCPUs (AMD EPYC).", "a crystal's HSE06 single point in VASP, after one in r²SCAN+rVV10, 2 runs (12 atoms): 427 to 461 s each on 16 vCPUs (AMD EPYC, Intel Xeon).", "a crystal's HSE06 single point in VASP, after one in r²SCAN+rVV10, 2 runs (12 atoms): 583 to 599 s each on 32 vCPUs (AMD EPYC).", "a crystal's r²SCAN+rVV10 relaxation in VASP, with steps from PET-MAD, 3 runs (12 to 24 atoms): 415 to 482 s each on 16 vCPUs (AMD EPYC).", "a crystal's single points in VASP, in r²SCAN+rVV10, r²SCAN, PBEsol and the LDA, with Bader's charges by critic2 (12 atoms): 176 s on 16 vCPUs (AMD EPYC)."]}